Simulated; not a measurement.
{"formula": "SrCu2Te2", "space_group": "P-3m1", "property": "band gap", "method": {"name": "HSE06, without phonons or spin–orbit coupling, but for the values that name the coupling", "program": "dft", "known_error": "In our tests on 80 compounds of Cu or Ag, HSE06 missed the measured gap by 0.35 eV on average, and was usually too narrow."}, "notes": ["The change that spin–orbit coupling makes to the gap is from HSE06 made self-consistent with it."], "caution": "The crystal's structure or ground state is in some doubt; see the notes after the results.", "values": {"band_gap_eV": 1.75, "gap_type": "indirect", "valence_top_at": "Γ", "conduction_bottom_at": "M", "least_direct_gap_eV": 2.0, "least_direct_gap_at": "Γ", "band_gap_with_spin_orbit_eV": 1.52, "least_direct_gap_with_spin_orbit_eV": 1.78}, "structure": {"cell": {"a": 4.41, "c": 7.433}, "sites": [["Sr", "1a", 0, 0, 0], ["Cu", "2d", "1/3", "2/3", 0.3614], ["Te", "2d", "1/3", "2/3", 0.7246]], "relaxed_in": "r²SCAN+rVV10", "starting_structure": "a calculated one from the Alexandria database"}, "ground_state": {"method": "r²SCAN+rVV10", "program": "dft", "energy_above_hull_meV_per_atom": 98, "band_gap_eV": 1.18, "band_gap_with_spin_orbit_eV": 1.01, "magnetic_order": "none"}, "notes_on_the_results": {"notes": ["The remaining notes are on the crystal's structure and ground state.", "Another structure of this formula, one built by analogy in space group Pnma, lies 39 meV per atom below the crystal."]}, "run_times": {"this_property": ["HSE06 single point, 2 runs (5 atoms): 7 s (36 k-points) and 13 s (144 k-points) on 16 vCPUs (AMD EPYC).", "HSE06+SOC single point (5 atoms, 36 k-points): 25 s on 16 vCPUs (AMD EPYC).", "Together these used 12 vCPU-minutes."]}}